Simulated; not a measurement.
{"formula": "Bi2NiZrO6", "space_group": "P2_1/c", "property": "magnetic ground state among collinear orders", "method": {"name": "r²SCAN+U (U = 2.4 eV on Ni)", "program": "dft", "known_error": "On oxides and halides with a U in our tests, it told rightly whether a magnet has a net moment or is an antiferromagnet in 158 of 184, missed measured ordered moments by 0.3 μB on average, and gave an order to 10 of 11 that really have none. Its competing phases and elements may have used any of our builds. Put on one zero, their energies agreed within 0.13 meV per atom in nine of ten, but about one magnetic run in fifty ended in another state."}, "notes": ["The moments are spins alone, and a site's is that within a sphere whose radius is about 0.4 of its atom's shortest bond.", "A label such as O1 counts that element's sites, in the structure's order.", "The values with spin–orbit coupling rest on a further run, with no atom moved and the spins started along c. All the others leave it out.", "In our tests on oxides of divalent Mn or Ni, the gap in r²SCAN with a U was mostly too narrow, by up to 1.8 eV.", "With spin–orbit coupling a gap in r²SCAN+U is usually too narrow, so it needn't be nearer the real one than the gap without."], "caution": "Some of these results are doubtful; see the notes after them.", "structure": {"cell": {"a": 5.523, "b": 5.862, "c": 9.658, "beta": 124.34}, "sites": [["Bi", "4e", 0.241, 0.0439, 0.7516], ["Ni", "2a", 0, 0, 0], ["Zr", "2d", 0.5, 0, 0.5], ["O", "4e", 0.1312, 0.1883, 0.4471], ["O", "4e", 0.2662, 0.693, 0.4465], ["O", "4e", 0.3638, 0.035, 0.2485]], "relaxed_in": "r²SCAN+U (U = 2.4 eV on Ni)", "starting_structure": "a calculated one from the Alexandria database"}, "values": {"magnetic_order": "antiferromagnetic", "kind_of_order_is_decided_in_this_method": true, "net_moment_μB_per_formula_unit": 0.0, "site_moments_μB": {"Ni": [1.72, -1.72], "O1": [0.03, -0.03], "O2": [0.04, -0.04], "O3": [0.03, -0.03]}, "with_spin_orbit": {"sizes_of_spin_moments_μB": {"Ni": 1.72}}, "without_it_on_the_same_k_points": {"sizes_of_spin_moments_μB": {"Ni": 1.72}}, "list_of_orders": [{"order": "the ground state's order (spins opposed in all of the Ni–Ni pairs at 5.52 Å, all at 5.65 Å, none at 5.69 Å and none at 5.86 Å)", "energy_meV_per_magnetic_atom": -2.4}, {"order": "spins opposed in all of the Ni–Ni pairs at 5.52 Å, none at 5.65 Å, all at 5.69 Å and none at 5.86 Å", "energy_meV_per_magnetic_atom": -2.3}, {"order": "spins opposed in all of the Ni–Ni pairs at 5.52 Å, half at 5.65 Å, half at 5.69 Å and none at 5.86 Å", "energy_meV_per_magnetic_atom": -1.6}, {"order": "spins opposed in none of the Ni–Ni pairs at 5.52 Å, half at 5.65 Å, half at 5.69 Å and all at 5.86 Å", "energy_meV_per_magnetic_atom": -1.5}, {"order": "parallel spins", "energy_meV_per_magnetic_atom": 0}]}, "ground_state": {"method": "r²SCAN+U", "program": "dft", "energy_above_hull_meV_per_atom": 75}, "notes_on_the_results": {"notes": ["By their coarse meshes of k-points, the list's energies can be several meV off.", "Spins are opposed in all of the Ni–Ni pairs at 5.52 Å and in all at 5.65 Å. The spins form alternating (1 0 −2) layers, 4.5 Å apart.", "This is the lowest state found from nine collinear starts. The list's distances and energies, per Ni, are from rougher runs with fewer k-points, on the structure relaxed from parallel spins. With the full k-points, and relaxed only where that promised a gain, this state lies 2.4 meV per Ni below parallel spins. Relaxing this order promised next to no gain, so its structure is the one to which the parallel start relaxed. The list leaves out further states, from −0.6 up.", "The ground state's band edges weren't searched for again with spin–orbit coupling, so its gap with that may be too wide."]}}